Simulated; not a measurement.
{"formula": "MgNbFe4", "space_group": "F-43m", "property": "Bader charges", "method": {"name": "r²SCAN, with Bader's analysis of the density", "program": "our DFT code", "known_error": "In our tests on over 100 crystals, our DFT code's and VASP's mean charges of an element differed by 0.01 e in the median, and by about 0.3 e at most, in perchlorates, where our DFT code's match a calculation with all the electrons."}, "notes": ["A Bader charge is not an oxidation state: in a salt it's usually smaller, and in an alloy it also counts how the atoms share the space.", "Our own script averages the atoms' charges, and gives any maximum of the density on a bond between two like atoms of a non-metal or metalloid to those atoms.", "Electrons between the atoms, as in an electride, count as an atom's unless the density has a maximum there.", "The remaining notes are on the crystal's structure and ground state.", "r²SCAN puts the magnetic metals Cr, Fe and Co too low in energy beside many of their compounds, so one that has been made can seem unstable, most of all where that element is among its competing phases.", "r²SCAN can give a metal moments that are too large, or that the real one lacks, and can choose the wrong order."], "structure": {"cell": {"a": 6.869}, "sites": [["Mg", "4a", 0, 0, 0], ["Nb", "4c", 0.25, 0.25, 0.25], ["Fe", "16e", 0.6258, 0.6258, 0.6258]], "relaxed_in": "r²SCAN", "starting_structure": "a calculated one from the Open Quantum Materials Database"}, "values": {"mean_charges_e": {"Mg": 1.57, "Nb": 0.72, "Fe": -0.57}, "mean_basin_volumes_Å3": {"Mg": 5.3, "Nb": 16.7, "Fe": 14.7}}, "ground_state": {"method": "r²SCAN", "program": "our DFT code", "energy_above_hull_meV_per_atom": 41, "magnetic_order": "ferrimagnetic"}, "run_times": {"this_property": ["Our DFT code, r²SCAN single point with Bader charges (6 atoms, 10×10×10 k-mesh, spin-polarised): 40 s on 4 vCPUs (AMD EPYC)."]}}